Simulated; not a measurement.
{"formula": "Mg2Pd3Sn2", "space_group": "R3m", "property": "optical response and colour of a metal", "method": {"name": "r²SCAN", "program": "dft", "known_error": "In our tests on 21 metals, its reflectance near 633 nm missed the measured one by 4 percentage points in the median, but by 19 to 28 in copper, TiN and AuAl₂, and in an earlier test by 38 in VN."}, "notes": ["The spectrum is that of independent particles, without local fields or spin–orbit coupling. The free electrons' damping isn't calculated, but taken as 0.1 eV. The transitions between bands are smeared by 0.1 eV, and their lifetimes, which would smooth peaks and dips, are left out.", "A reflectance is a flat surface's at normal incidence, and the colour is that of its mirror reflection in daylight. They and ε are means over polarisations. The film is free-standing and has that mean ε, and the sunlight is AM1.5G. The sphere is far smaller than the wavelength, and a value for a range is a mean over photon energy. The dip is the lowest clear local minimum from 390 to 750 nm, and its place is only rough.", "The lowest plasmon is taken as the first energy at which ε₁ rises through zero with an ε₂ under 2, or under 5 if that zero is sharp. The strongest peak of energy loss can lie far higher."], "structure": {"cell": {"a": 4.522, "c": 21.829}, "sites": [["Mg", "3a", 0, 0, 0], ["Mg", "3a", 0, 0, 0.4902], ["Pd", "3a", 0, 0, 0.1234], ["Pd", "3a", 0, 0, 0.6184], ["Pd", "3a", 0, 0, 0.8713], ["Sn", "3a", 0, 0, 0.2494], ["Sn", "3a", 0, 0, 0.7434]], "relaxed_in": "r²SCAN", "starting_structure": "a calculated one from the Open Quantum Materials Database"}, "values": {"unscreened_plasma_energy_of_free_electrons_eV": 5.9, "least_unscreened_plasma_energy_over_polarisations_eV": 5.32, "polarisation_of_plasmon_and_onset": "across c", "lowest_plasmon_eV": 2.53, "interband_onset_eV": null, "width_of_clear_window_above_plasmon_eV": 0.0, "reflectance_percent": {"450 nm": 26, "550 nm": 63, "633 nm": 75, "650 nm": 76}, "permittivity_at_633_nm": {"ε1": -10, "ε2": 6.0}, "dip_in_reflectance": {"wavelength_nm": 480, "reflectance_percent": 22}, "interband_ε2": {"0.5 eV": 89, "0.75 eV": 33, "1 eV": 20, "1.25 eV": 17, "1.5 eV": 12, "2 eV": 5.2, "3 eV": 6.8, "5 eV": 5.6}, "plasmonic_quality_−ε1/ε2_at_633_nm": 1.7, "colour_CIELAB": {"L*": 82, "a*": 4, "b*": 40, "C*": 41}, "sunlight_absorbed_by_an_opaque_piece_percent": 32, "daylight_through_a_10_nm_film_percent": 60, "width_of_hyperbolic_range_eV": 0.0, "absorption_of_a_small_sphere_in_water_um2_per_um3": {"400 to 700 nm": 32, "700 to 1350 nm": 4.0}, "mean_interband_ε2_from_800_to_2500_nm": 28}, "ground_state": {"method": "r²SCAN", "program": "dft", "energy_above_hull_meV_per_atom": 0, "magnetic_order": "none"}, "notes_on_the_results": {"notes": ["The free electrons' plasma energy is 5.90 eV (6.2 across c and 5.3 along c). The plasmon is given for light polarised across c, where the crystal conducts best. With the transitions between bands, the lowest plasmon lies at 2.53 eV, where that polarisation's ε₁ rises through zero and ε₂, with the free electrons' part, is 3.3. With such a loss a zero counts only if its width is under a fifth of its energy, and this one's width is 0.39 eV. By axis, the lowest plasmons are: 2.53 eV across c and 2.54 eV along c.", "Up to 8 eV, the mean ε₂ of the transitions between bands has a local peak of 12 at 3.8 eV. For light polarised across c, the ε₂ of the transitions between bands is already over 1 at 0.3 eV, the lowest energy that is looked at, so no onset is given. It is over 1 at the plasmon, so no clear window, in which it would stay under 1, opens there.", "Between 0.5 and 5 eV, a small sphere of it in water absorbs with its most prominent peak at 2.36 eV, where its cross-section for each volume is 73 μm² per μm³ and ε is −2.9 + 3.3i for the polarisation that absorbs most. By 5 eV that cross-section has risen further, to 91. The sphere's plasmon needs ε₁ near −3.5 and a small ε₂.", "From 6.53 eV to 6.63 eV, ε₁ is negative for one polarisation and positive for another. But to count as hyperbolic it has to be larger in size than ε₂ in both, and no such range is 0.05 eV wide. Within that stretch it comes nearest at 6.60 eV, where ε is −0.28 + 4.4i across c and 0.04 + 4.3i along c."]}, "run_times": {"this_property": ["r²SCAN single point with independent-particle optics (7 atoms, 500 k-points, 54 empty bands, k·p interpolation between the k-points): 45 min on 4 vCPUs (AMD EPYC)."]}}